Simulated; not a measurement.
{"formula": "LaSc5Al3", "space_group": "P6_3/mcm", "property": "orbital make-up of the electronic states", "method": {"name": "r²SCAN, with Löwdin's projections of the states", "program": "our DFT code", "known_error": "In our tests on 61 crystals, our DFT code and VASP agreed within 0.05 eV on a centre and 1 point on a share nine times in ten, but another choice of orbitals often changes a share by 10 to 60% of itself, and typically moves a centre by 0.1 eV, or by 0.3 for an early metal's d and 0.7 for a metal's p."}, "notes": ["Our DFT code projects the states on free atoms' orbitals, made orthogonal by Löwdin's method, and our own script averages over energy, so counts and shares are approximate.", "A shell's centre is the mean energy of the middle 80% of its filled states, over all its element's atoms, and its marks are the means around their 10% and 90% points. Its count includes its share of the bonds, so a formally empty shell has one too.", "Energies are from the Fermi level, and states are counted down to −12 eV, or −17 for La 5d, Sc 3d and Al 3p. A shell may have gaps between its marks, so its centre is a mean and needn't be a level. Weight in a distant band can pull a mark far out, and the centre too.", "Densities of states are of both spins, and are converged to about 5%, except beside narrow peaks and in dips. Those at the Fermi level are averaged over about 0.1 eV, so beside a steep edge they take in its tail.", "The rest of the states lies in shells that aren't named, such as most elements' outer s, or in no orbital, as between the atoms. Most metals' empty p shells aren't projected on, so their neighbours' counts and shares take in part of that weight.", "The d shells of La and Sc are wide enough to take in part of the neighbours' states, so their weight in the filled states and at the Fermi level can be too high.", "The f shell of La is empty in the free atom, so its count is mixed in from other states, and its weight in the filled states and at the Fermi level depends much on the projection."], "structure": {"cell": {"a": 8.671, "c": 6.268}, "sites": [["La", "2b", 0, 0, 0], ["Sc", "4d", "1/3", "2/3", 0], ["Sc", "6g", 0.3345, 0, 0.25], ["Al", "6g", 0.6545, 0, 0.25]], "relaxed_in": "r²SCAN", "starting_structure": "a calculated one from the Alexandria database"}, "values": {"filled_shells": {"La 5d": {"electrons_per_atom": 2.8, "centre_eV": -1.49, "lower_mark_eV": -4.5, "upper_mark_eV": -0.2}, "La 4f": {"electrons_per_atom": 0.1, "centre_eV": -0.86, "lower_mark_eV": -2.8, "upper_mark_eV": -0.1}, "Sc 3d": {"electrons_per_atom": 1.8, "centre_eV": -1.24, "lower_mark_eV": -3.7, "upper_mark_eV": -0.2}, "Al 3p": {"electrons_per_atom": 2.7, "centre_eV": -1.71, "lower_mark_eV": -3.6, "upper_mark_eV": -0.6}}, "states_at_the_fermi_level_per_eV_per_atom": 0.99, "mean_states_per_eV_per_atom_in_ranges_from_the_fermi_level": {"−1.5 to 0 eV": 0.91, "−0.3 to 0 eV": 0.79, "0 to 0.3 eV": 1.23, "0 to 1.5 eV": 0.96}, "shares_at_the_fermi_level_percent": {"Sc 3d": 69, "La 5d": 12, "Al 3p": 9, "La 4f": 2, "the rest": 8}, "states_at_the_fermi_level_per_eV_per_atom_of_its_element": {"La 5d": 1.08, "La 4f": 0.18, "Sc 3d": 1.24, "Al 3p": 0.27}}, "ground_state": {"method": "r²SCAN", "program": "our DFT code", "energy_above_hull_meV_per_atom": 63, "magnetic_order": "none"}, "notes_on_the_results": {"notes": ["Within 1.5 eV of the Fermi level the density of states, per eV and atom and averaged over about 0.1 eV, is highest (1.29) at +0.10 eV. It stays above half of that from −1.83 to +0.83 eV, which reaches beyond those 1.5 eV. Within 1.5 eV of the Fermi level it is lowest (0.45) at +0.95 eV."]}, "run_times": {"this_property": ["Our DFT code, r²SCAN single point with density of states (18 atoms, 150 k-points, 891-point k-mesh for the density of states): 31 s on 16 vCPUs (AMD EPYC)."]}}